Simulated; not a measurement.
{"fragment": "Al(CH3)2Cl2", "formula": "AlC2H6Cl2", "face": "Al₃Ta(110)", "about": "Part of a network of reactions for the thermal atomic layer deposition of Al3Ta on itself. The slab was cut from the crystal at rev-vdW-DF2's lattice (a = 3.846, c = 8.550 Å), and is 8.1 Å thick, with its lowest 57% of atoms held and Al outermost. In rev-vdW-DF2 it had the lowest surface energy of 23 endings of 9 low-index faces that aren't polar, each in its smallest cell, at chemical potentials midway between those of the film's equilibria with its two neighbouring solids. In rev-vdW-DF2's tests of this slab with Cl, CO and an adatom, a finer k-mesh than the energies' moved an energy of adsorption by up to 0.01 eV (0.7%), a wider cell (where the site was the same) by 0.01 eV (0.6%), and more held layers by 0.04 eV (2.3%), where the percentages are of those energies' mean size.", "method": "Plane-wave PAW DFT. rev-vdW-DF2 made the structures and vibrations, from starts that learned potentials proposed, and r²SCAN+rVV10, optB88-vdW and RPBE are single points on those structures. optB88-vdW is close kin to rev-vdW-DF2, so their agreement shows little, and RPBE has no dispersion, so it binds large fragments too weakly. A star marks what is adsorbed. Each fragment is alone in its cell on a clean face, where a film that grows is crowded and rough. Energies are electronic, with no zero-point energy unless they say so. The slab is Al66Ta18, with its lowest 48 atoms held, in a cell of 1.40 nm² by 27.5 Å, with a dipole correction. Its k-mesh is 2×2 shifted for structures and 3×3 for energies, which are extrapolated from a Gaussian smearing of 0.2 eV. Each energy had a search for lower electronic states. rev-vdW-DF2's also tested for a magnet, and the other methods have spin only where it found one. Free molecules and solids were relaxed in rev-vdW-DF2 too, in cells and meshes of their own, and each method has one cutoff for them and the slab. Atoms count as bonded within 1.22 times the sum of their covalent radii plus 0.1 Å, and hollows of different stacking aren't told apart. Wavenumbers are with the slab held still, so by the reduced mass the stretch of a bond to one of its atoms is too low, by up to about half where that atom is much the lighter.", "search": "The learned potential PET-MAD relaxed 112 starts, which were made by docking it at random sites. It then tried 96 changes to the lowest. Another learned potential relaxed 144 more starts. DFT relaxed 4 of the proposed structures.", "known_errors": ["Against 9 binding energies of H, O and small molecules on Ru, Rh and Ir, derived from measurements, the mean absolute error was 0.33 eV (29% of the mean size) in rev-vdW-DF2, 0.49 (43%) in r²SCAN+rVV10, 0.33 (29%) in optB88-vdW and 0.29 (25%) in RPBE. In rev-vdW-DF2, all of them were too strong. RPBE's error is mostly that of NH₃ and two alkanes, which it binds too weakly or not at all. In rev-vdW-DF2, 7 differences between them of over 0.2 eV (0.61 on average) were 25% off, and 100% had the right sign. So rev-vdW-DF2 missed our pass mark (0.2 eV and 25%, with differences under 50% off and 85% right in sign). Trends between faces are barely tested. No measured case had a halogen, a precursor or a large ligand, or was on Mo or a compound.", "In all 26 whole reactions that were checked against tabulated enthalpies (of metal halides, carbonyls and RuO₄), all four methods put the way from the gaseous precursor to the film too far uphill, by a mean 1.6 to 1.9 eV a molecule (47% to 57% of the mean size). Their spread doesn't show this error, and how it's shared among the steps is unknown.", "A random 75 early fragments were searched again, about three times as hard and from another seed. In rev-vdW-DF2 that found a state over 0.1 eV lower (3% of a mean formation energy) in 6 of them, by at most 0.8 eV. The larger ones among them had had about 50 to 65 starts on PET-MAD, where later ones have 112."], "first_starts_that_became_something_else_on_PET-MAD": {"Al(CH3)2Cl* + Cl*": 32, "Al(CH3)Cl* + CH3* + Cl*": 5, "Al(CH3)Cl2* + CH3*": 3}, "formation_energy_eV": {"reaction": "Al(solid) + 2 CH4(g) + 2 HCl(g) → Al(CH3)2Cl2* + 2 H2(g)", "rev-vdW-DF2": -2.77, "r²SCAN+rVV10": -2.79, "optB88-vdW": -3.17, "RPBE": -1.71, "range": "1.46 eV, 56% of their mean size (0.40 eV without RPBE)", "signs": "agree"}, "in_rev-vdW-DF2": {"bonded": "Cl to 1 Al (×2)", "bonds_to_the_slab_Å": {"Cl10–Al(s)": [2.43], "Cl11–Al(s)": [2.42]}, "own_bonds_Å": {"Al1–C2": 1.95, "Al1–C6": 1.96, "Al1–Cl10": 2.33, "Al1–Cl11": 2.32}, "bader_charge_e": -0.94, "bader_charges_e": {"Al1": 2.29, "C2": -0.71, "C6": -0.72, "Cl10": -0.88, "Cl11": -0.88}, "work_function_eV": {"clean": 4.01, "with_it": 4.37}, "largest_move_of_a_slab_atom_Å": 0.15, "wavenumbers_cm-1": "35 38 46 65 87 100 115 122 129 140 164 192 199 293 298 562 591 619 679 697 707 1173 1190 1395 1397 1403 1408 2915 2936 2986 2989 3003 3012", "poses_and_their_eV_above_it_on_the_structures_mesh": [["Cl to 1 Al (×2)", 0.0], ["Al to 4 Al and 1 Ta; Cl to 2 Al (×2)", 0.1]], "structure_Å": "Al1 0.00 0.00 3.59; C2 0.83 -0.01 5.36; H3 1.93 -0.01 5.30; H4 0.52 -0.89 5.93; H5 0.53 0.88 5.94; C6 -1.93 0.00 3.25; H7 -2.18 0.01 2.18; H8 -2.40 -0.90 3.69; H9 -2.40 0.88 3.71; Cl10 0.95 1.84 2.54; Cl11 0.96 -1.84 2.54; Al(s) 0.72 2.10 0.14; Al(s) 0.72 -2.08 0.14"}, "run_times": ["a search for a fragment's poses with the learned potential PET-MAD (95 atoms): 582 s on 16 vCPUs (AMD EPYC).", "relaxations with a learned potential, and not DFT (95 atoms): 21 s on one shared H100.", "rev-vdW-DF2 relaxation of a slab, 5 runs (84 to 95 atoms): 35 to 588 s each on 16 vCPUs (AMD EPYC, Intel Xeon).", "rev-vdW-DF2 single point on a slab, with a search for lower electronic states, 3 runs (84 to 95 atoms): 17 to 240 s each on 16 vCPUs (AMD EPYC).", "r²SCAN+rVV10 single point on a slab, with a search for lower electronic states, 2 runs (84 to 95 atoms): 101 to 126 s each on 16 vCPUs (AMD EPYC).", "optB88-vdW single point on a slab, with a search for lower electronic states, 2 runs (84 to 95 atoms): 38 to 76 s each on 16 vCPUs (AMD EPYC).", "RPBE single point on a slab, with a search for lower electronic states, 2 runs (84 to 95 atoms): 43 to 47 s each on 16 vCPUs (AMD EPYC).", "rev-vdW-DF2 force constants of an adsorbate by finite differences in the DFT code, 2 runs (95 atoms): 600 to 1,289 s each on 16 vCPUs (AMD EPYC, Intel Xeon)."]}